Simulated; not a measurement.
{"formula": "TaSiAs", "space_group": "P4/nmm", "property": "electric field gradients and quadrupole couplings", "method": {"name": "r²SCAN", "program": "dft", "known_error": "In our tests on 74 crystals, 83 quadrupole couplings of various elements lay typically 10% from the measured ones, and within 25% four times in five, though small ones can be far off."}, "notes": ["The gradients are for atoms at rest. Vzz is the tensor's principal value of largest size. A coupling is the size of eQVzz/h, for the isotope's tabulated quadrupole moment Q (Stone, IAEA, INDC(NDS)-0833, 2021).", "Spin–orbit coupling is left out, which can move the gradients at and beside Ta. In our tests it moved some heavy elements' by next to nothing, and Bi's in Bi₂Se₃ by over half."], "caution": "Some of these results are doubtful; see the notes after them.", "structure": {"origin_choice": 2, "cell": {"a": 3.502, "c": 7.869}, "sites": [["Ta", "2c", 0.25, 0.25, 0.2545], ["Si", "2a", 0.75, 0.25, 0], ["As", "2c", 0.25, 0.25, 0.6127]], "relaxed_in": "r²SCAN", "starting_structure": "a measured one from the Crystallography Open Database"}, "values": {"sites": {"Ta": {"Vzz_1e21_V_per_m2": -14.4, "asymmetry": 0.0, "isotope": "181Ta", "quadrupole_coupling_size_MHz": 1102, "highest_NQR_line_MHz": 236}, "Si": {"Vzz_1e21_V_per_m2": -4.32, "asymmetry": 0.0}, "As": {"Vzz_1e21_V_per_m2": 1.92, "asymmetry": 0.0, "Vzz_axis": "along c (towards a neighbouring Ta)", "isotope": "75As", "quadrupole_coupling_size_MHz": 14.4, "highest_NQR_line_MHz": 7.21}}}, "ground_state": {"method": "r²SCAN", "program": "dft", "energy_above_hull_meV_per_atom": 0, "magnetic_order": "none"}, "notes_on_the_results": {"notes": ["By Löwdin's projections, As's p orbital along the axis of Vzz holds 1.18 electrons, and the two across it 1.18 each on average. These counts move charge from anions to cations, so they compare only between sites with like neighbours, and to about 0.03 electron. So small an imbalance says little about the gradient.", "At Ta and Si, a coarser mesh of k-points may change the gradient by up to a quarter, or by 0.04 × 10²¹ V/m² where it is small."]}, "run_times": {"this_property": ["r²SCAN single point with electric field gradients (6 atoms, 4,046 k-points): 4 s on 16 vCPUs (AMD EPYC).", "r²SCAN single point with electric field gradients (6 atoms, 1,960 k-points): 12 s on 4 vCPUs (AMD EPYC).", "r²SCAN single point (6 atoms, 968 k-points): 13 s on 4 vCPUs (Intel Xeon).", "Together these used 2.7 vCPU-minutes."]}}